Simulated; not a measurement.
{"formula": "In(SeO3)(OH)", "space_group": "P-1", "property": "point defect", "of": {"defect": "C on O's site", "site": ["O", "2i", 0.151, 0.5647, 0.3056]}, "method": {"name": "r²SCAN supercell at one k-point, searched from several starting structures in PBEsol, corrected for its size, and set against HSE06's band edges", "program": "VASP 6.6.1, with our DFT code for the band edges and the permittivity, and pydefect 0.10.1 for the correction", "known_error": "Twenty-four acceptors' levels were 0.26 eV from measured ones on average, and mostly too deep; formation energies were 0.5 eV off for Schottky and Frenkel pairs, nearly all in halides, and a like calculation of neutral oxygen vacancies was 0.8 eV off."}, "notes": ["Only the nearest neighbours are listed, so longer bonds may be left out.", "The remaining notes are on the crystal's structure and ground state.", "The gap in r²SCAN is typically 20 to 30% too narrow, by our tests."], "caution": "Some of these results are doubtful; see the notes after them.", "structure": {"cell": {"a": 5.686, "b": 8.051, "c": 8.171, "alpha": 87.96, "beta": 79.69, "gamma": 83.1}, "sites": [["In", "2i", 0.1075, 0.0211, 0.1857], ["In", "2i", 0.308, 0.6853, 0.4862], ["H", "2i", 0.1564, 0.2393, 0.3918], ["H", "2i", 0.4873, 0.0792, 0.6972], ["Se", "2i", 0.102, 0.3596, 0.765], ["Se", "2i", 0.4285, 0.7297, 0.8817], ["O", "2i", 0.0082, 0.2146, 0.3598], ["O", "2i", 0.1432, 0.1565, 0.7074], ["O", "2i", 0.151, 0.5647, 0.3056], ["O", "2i", 0.1677, 0.8656, 0.959], ["O", "2i", 0.3269, 0.4367, 0.615], ["O", "2i", 0.3549, 0.8826, 0.3148], ["O", "2i", 0.36, 0.1806, 0.0469], ["O", "2i", 0.4737, 0.7852, 0.678]], "relaxed_in": "r²SCAN", "starting_structure": "a calculated one from the Materials Project"}, "values": {"stable_charges": null, "transition_levels": null, "formation_energy_with_fermi_level_at_valence_band_top_eV": null, "formation_energy_with_fermi_level_in_mid_gap_eV": null}, "ground_state": {"method": "r²SCAN", "program": "our DFT code", "energy_above_hull_meV_per_atom": 0, "magnetic_order": "none"}, "notes_on_the_results": {"notes": ["Charges from +4 to −2 were calculated, in a supercell of 84 atoms whose images lie 10.4 Å apart. There, at one mean-value k-point, away from Γ, VASP relaxed 25 defect structures with PBEsol, and then, with r²SCAN, the best at each charge that the defect held. A relaxation stops, often at its first step in the second functional, once it is predicted to gain under 4 meV more in the first or 8 meV in the second, and that gain is counted. One that runs out of steps may have up to 50 meV left. The size correction (after Kumagai and Oba) uses a static permittivity of 6.8 to 9.3 by axis. Of two sites it is on the one that is lowest at a charge of −2, by 1.17 eV in PBEsol. Its other charges were started only there, and on another site its levels may differ. Of the eight sites that O has, only three were calculated.", "The band edges are HSE06's, by our DFT code, 5.2 eV apart. Aligned by the mean electrostatic potential, HSE06's valence-band top lies 0.61 eV below r²SCAN's, and its conduction-band bottom 0.30 eV above r²SCAN's, whose gap is 4.26 eV with the supercell's settings. Unless it is said below, a deep level stays put while those edges move, so its depth changes by that edge's shift.", "The defect's levels aren't settled, since at a charge of +4 the whole cell rearranged. Started from the same rearrangement, the perfect supercell gains nothing that matters in PBEsol, so the rearrangement is the defect's own, and reaches too far for this cell.", "The study goes on without counting those runs of the defect, so none of the numbers below is settled. As the Fermi level rises through the gap, the defect's charge goes from +3 to +2, then 0, then −2. (+3/+2) lies 1.18 eV above the valence-band top and 3.99 eV below the conduction-band bottom. (+2/0) lies 2.77 eV above the valence-band top and 2.40 eV below the conduction-band bottom. It takes more than one electron at once, but there the charge +1 lies 0.00 eV higher, so near that a negative U isn't shown. (0/−2) lies 2.84 eV above the valence-band top and 2.33 eV below the conduction-band bottom. It takes more than one electron at once (negative U), and there the charge −1 lies 0.38 eV higher.", "At a charge of −2, it has 2 Se at 1.77 to 1.91 Å and 1 In at 2.21 Å, where O had 1 Se at 1.68 Å and 1 In at 2.17 Å, and lies 0.3 Å off the site, and one Se atom has moved 1.1 Å towards the defect's site. At a charge of 0, it has 1 O at 1.33 Å, where O had 1 Se at 1.68 Å and 1 In at 2.17 Å (of which 1 In is now 2.45 Å away and 1 Se is now 2.17 Å away), and lies 1.0 Å off the site, and one H atom has moved 1.7 Å away from the defect's site. At a charge of +2, it has 1 O at 1.19 Å and 1 In at 2.36 Å, where O had 1 Se at 1.68 Å and 1 In at 2.17 Å (of which 1 Se is now 2.20 Å away), and lies 0.5 Å off the site, and one H atom has moved 1.9 Å away from the defect's site. At a charge of +3, with one unpaired electron and 66% of the atoms' spin on one Se and one O, it has 1 O at 1.14 Å, where O had 1 Se at 1.68 Å and 1 In at 2.17 Å (of which 1 In is now 2.61 Å away and 1 Se is now 2.62 Å away), and lies 0.7 Å off the site, and one H atom has moved 2.0 Å away from the defect's site.", "Formation energy, not settled: 6.63 eV with the Fermi level in mid-gap (0.29 eV at the valence-band top and 2.35 eV at the conduction-band bottom), under the conditions of growth that favour the defect most, with chemical potentials, counted from the elements at 0 K, of −1.55 eV for C and −1.27 eV for O, in equilibrium with elemental Se, solid CO₂ from the Materials Project and solid InO(OH) from the Materials Project.", "At a charge of −1 the defect can capture an electron from the conduction-band bottom, which frees 2.71 eV. Its luminescence isn't settled, since its levels aren't, so these numbers are only for information. The atoms then move, by 10.3 amu^½ Å in mass-weighted distance, and give 2.09 eV to phonons, so the emission peaks at 0.62 eV. Of that relaxation, 0.31 eV is the correction for the cell's size, mostly for the ions' polarisation beyond it. The motion and its forces are only those within the cell. By the forces that set off that motion, the phonons' mean energy is 36 meV, and so the Huang–Rhys factor is 58. That makes the band 0.64 eV wide at half its height in the cold, and 0.83 eV at 300 K. The two states' parabolas cross 0.05 eV up, which is the classical barrier to capture without light. Any error in HSE06's gap passes into these energies. This capture is at the level (−1/−2), 2.46 eV above the valence-band top and 2.71 eV below the conduction-band bottom. That isn't among the levels above, since the state at a charge of −1 misses being stable by 0.38 eV where it comes nearest. In that state, with one unpaired electron and 72% of the atoms' spin on one Se and one O, it has 1 O at 1.34 Å, where O had 1 Se at 1.68 Å and 1 In at 2.17 Å (of which 1 In is now 2.46 Å away and 1 Se is now 2.14 Å away), and lies 0.9 Å off the site, and one H atom has moved 1.4 Å off its site.", "At a charge of +4 at least one starting structure didn't settle, or rearranged the whole cell, and is left out. It didn't settle on every site, so a lower one may have been missed.", "These further numbers aren't settled. Another state at a charge of +4 isn't counted, since the whole cell rearranged. If it is counted, then by r²SCAN's own states, at +4, +3, +2, +1, 0, −1 and −2, (+4/+2) lies 1.68 eV above the valence-band top.", "The remaining notes are on the crystal's structure and ground state.", "Learned potentials relaxed some other structures of this formula and put them higher, and DFT didn't calculate them, so one may still be lower."]}, "run_times": {"this_property": ["Our DFT code, r²SCAN single point (28 atoms, 32 k-points): 9 s on 16 vCPUs (AMD EPYC).", "Our DFT code, HSE06 single point (28 atoms, 18 k-points): 1.7 min on 16 vCPUs (AMD EPYC).", "Our DFT code, r²SCAN single point with band energies (28 atoms, 60 k-points, bands at 4 k-points): 10 s on 16 vCPUs (AMD EPYC).", "Our DFT code, r²SCAN DFPT Γ-point phonons, permittivity and Born charges with their ground state (28 atoms, 32 k-points, further k-points of its own for the field's response): 90 s on 16 vCPUs (AMD EPYC).", "pydefect, finite-size charge corrections, 31 runs: 1 to 3 s each on 4 vCPUs, summing to 69 s.", "Its runs, timed or not, include those on the perfect crystal, and any on an element, but not those behind its hull of competing phases."]}}